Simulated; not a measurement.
{"formula": "Tl2HAsO4", "space_group": "P1", "property": "spin–orbit splittings at the band edges", "method": {"name": "r²SCAN with spin–orbit coupling", "program": "dft", "known_error": "In our tests on 11 semiconductors with no atom heavier than tellurium, r²SCAN's split-off energies were typically 5% under the measured ones (in Carrier and Wei, arXiv:cond-mat/0403409), while its gaps are usually too narrow, and its spin splittings have had only one test against measurement (Sakano et al., arXiv:1205.3005)."}, "notes": ["The bands, and so the gap, were made self-consistent with spin–orbit coupling, with no atom moved.", "Coordinates of k are in the reciprocal axes of the conventional cell.", "The remaining notes are on the crystal's structure and ground state.", "The gap in r²SCAN is typically 20 to 30% too narrow, by our tests.", "With spin–orbit coupling a gap in r²SCAN is usually too narrow, so it needn't be nearer the real one than the gap without."], "caution": "The crystal's structure or ground state is in some doubt; see the notes after the results.", "structure": {"cell": {"a": 4.575, "b": 5.352, "c": 6.297, "alpha": 104.46, "beta": 86.54, "gamma": 108.27}, "sites": [["Tl", "1a", 0, 0, 0], ["Tl", "1a", 0.6428, 0.3158, 0.6371], ["H", "1a", 0.6723, 0.5121, 0.1989], ["As", "1a", 0.2665, 0.6647, 0.3505], ["O", "1a", -0.0784, 0.422, 0.2789], ["O", "1a", 0.2534, -0.0302, 0.3342], ["O", "1a", 0.3997, 0.666, 0.5912], ["O", "1a", 0.5081, 0.5699, 0.1389]], "relaxed_in": "r²SCAN", "starting_structure": "a calculated one from the Alexandria database"}, "values": {"r²SCAN_gap_without_the_coupling_eV": 3.02, "r²SCAN_gap_with_the_coupling_eV": 2.84, "valence_top_at": "Γ", "conduction_bottom_at": "near k = (0.01, 0.29, 0.33)", "valence_spin_splitting_meV": 0, "valence_spin_splitting_coefficient_α_eV_Å": 0.08, "conduction_spin_splitting_meV": 80}, "ground_state": {"method": "r²SCAN", "program": "dft", "energy_above_hull_meV_per_atom": 16, "magnetic_order": "none"}, "notes_on_the_results": {"notes": ["Without the coupling, neither edge is a threefold level that lies clear of the other bands, so no split-off energy is given.", "Spins at the valence edge: the band's two branches lie within 1 meV of each other. Near Γ they part by 2αk, with a linear coefficient α of 0.08 eV Å roughly along [2 1 3], under 0.05 roughly along [2 0 −1], and next to nothing at right angles to both. The spins keep mostly to one axis, roughly along [3 1 −1]. Their component along it makes up 90% of their squared length, with each direction of k weighted by its splitting squared. Rashba's pattern makes up 67% of the spins' squared length, with the same weights.", "Spins at the conduction edge: the band's two branches lie 80 meV apart, with their spins roughly along [3 3 1]. The edge is a valley away from the k-points at which time reversal makes them meet, so it has no linear coefficient. Of such points the band comes nearest to the edge at the zone-boundary point k = (0.5, −0.5, 0.5), 374 meV higher, near which its branches part by 2αk, with α of 0.41 eV Å roughly along [0 3 −1], 0.17 roughly along [3 1 0], and next to nothing at right angles to both.", "The remaining notes are on the crystal's structure and ground state.", "The crystal's relaxation moved far from the starting structure."]}, "run_times": {"this_property": ["r²SCAN+SOC single point with band energies (8 atoms, 75 k-points, with a search for the band edges over many further k-points): 28 s on 16 vCPUs (Intel Xeon)."]}}